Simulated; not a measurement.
{"formula": "ZnSnP2", "space_group": "I-42d", "property": "relaxed structure and ground state", "method": {"name": "PBE0", "program": "dft", "in_general": "The crystal is relaxed with density functional theory in a plane-wave PAW code, using PBE0, a hybrid functional with a quarter of exact exchange, with spin. DFT starts from a learned potential's guess (PET-MAD or PET-OMat) where that lies near the starting structure, and from the starting structure too where the guess goes far. A few collinear magnetic orders are tried wherever a moment survives, and the relaxation keeps the starting symmetry unless such an order lowers it. All this is at 0 K, for perfectly ordered crystals, without zero-point energy, spin–orbit coupling, a Hubbard U or long-range dispersion forces. Here r²SCAN relaxes each crystal first and searches its magnetic orders. PBE0 then relaxes it again on a coarser k-mesh, and its energy is corrected to the usual mesh by the change that r²SCAN shows between the two. In HSE06, where we tested it, that leaves an error of about 2 meV per atom in an insulator, and up to 20 in a metal. Where both functionals give a crystal no moments and a gap of over 0.15 eV, and r²SCAN shows that the coarser mesh displaces its structure, that is corrected in the same way."}, "structure": {"cell": {"a": 5.663, "c": 11.328}, "sites": [["Zn", "4a", 0, 0, 0], ["Sn", "4b", 0, 0, 0.5], ["P", "8d", 0.2324, 0.25, 0.125]], "relaxed_in": "PBE0", "starting_structure": "a calculated one from the Materials Project", "before_relaxation": {"space_group": "I-42d", "cell": {"a": 5.648, "c": 11.324}, "sites": [["Zn", "4a", 0, 0, 0], ["Sn", "4b", 0, 0, 0.5], ["P", "8d", 0.2286, 0.25, 0.125]]}}, "values": {"volume_Å3_per_atom": 22.71, "density_g_per_cm3": 4.5, "formation_energy_eV_per_atom": -0.27, "band_gap_eV": 2.32, "least_direct_gap_eV": 2.32, "magnetic_order": "none"}, "notes_on_the_results": {"notes": ["Relaxed ZnSnP₂: space group I-42d, 8 atoms in the primitive cell, 22.71 Å³ per atom, 4.50 g/cm³", "Neighbours: Zn has 4 P at 2.40 Å [ZnP₄ tetrahedron]. Sn has 4 P at 2.51 Å [SnP₄ tetrahedron]. P has 2 Zn at 2.40 Å and 2 Sn at 2.51 Å.", "Formation energy: −0.270 eV per atom, from hcp Zn (space group P6_3/mmc), grey Sn (space group Fd-3m) and black P (space group Cmce; measured enthalpies start from red P or else from white P, which lies higher).", "Magnetism: no moments.", "r²SCAN had relaxed the crystal to 22.60 Å³ per atom.", "Band gap (PBE0): 2.32 eV, direct, at Γ. On this structure r²SCAN's gap is 1.28 eV, and direct."]}, "run_times": {"this_calculation": ["r²SCAN single point, 4 runs (8 atoms): from 4 s (32 k-points) to 30 s (75 k-points, spin-polarised) on 4 vCPUs, summing to 54 s.", "r²SCAN relaxation (8 atoms, 75 k-points, 4 steps): 18 s on 4 vCPUs (Intel Xeon).", "PBE0 relaxation (8 atoms, 32 k-points, 4 steps): 53 s on 16 vCPUs (AMD EPYC).", "r²SCAN single point with band energies, 2 runs (8 atoms, 75 k-points): 8 s (bands at 16 k-points) and 16 s (bands at 38 k-points) on 4 vCPUs.", "PBE0 single point with band energies (8 atoms, 75 k-points, bands at 3 k-points): 62 s on 16 vCPUs (Intel Xeon).", "Together these used 37 vCPU-minutes."]}}